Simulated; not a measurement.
{"reaction": "[Sn(NO₃)(H₂O)₃]⁺ + NO₃⁻ ⇌ [Sn(NO₃)₂(H₂O)₂] + H₂O", "what": "Binding of NO₃⁻, to give Sn(II) with 2 × nitrate, at a net charge of 0", "ligand": {"name": "nitrate", "as_a_neutral_molecule": "HNO₃", "SMILES_without_its_movable_protons,_and_with_its_donors_numbered": "[O-:1][N+]([O-:2])=[O:3]"}, "about": "An equilibrium in water at 25 °C and infinite dilution, of the sort that decides what wet etches, cleans and polishes dissolve and keep in solution. A complex here has one central atom, and is given in its lowest form found, with whatever number of bound waters that has. Ions and ligands are crossed to fill series, so many of these species would really precipitate, polymerise or react further, or form too slowly to be seen, and none of that is considered.", "series": ["Binding of NO₃⁻, to give M(II) with 2 × nitrate, at a net charge of 0", "Binding of L, with a charge of −1, to give Sn(II) with 2 × L, at a net charge of 0", "Binding of NO₃⁻, to give Sn(II) with n × nitrate, at a net charge of +2 − n"], "method": {"solvent": "There are two models of the water, both inside a continuum. The fuller one gives each solute 12 explicit outer waters, beyond any that are bound to its centre. The other has no outer waters. The continuum has no hydrogen bonds, and hydrates small or highly charged ions too weakly, so without outer waters a reaction that neutralises charge is often too favourable by many powers of ten.", "structures": "The learned potential OrbMol-v2, with a cheap continuum and corrections from DFT, searched the number of bound waters, the donors, the protons' places, the shape and the conformation. The lowest forms were then relaxed in B3LYP-D4 by PySCF, in C-PCM water with SMD's radii, with def2-SVP on H to F, def2-TZVP on heavier atoms (less the main groups' f functions), and diffuse functions on N, chalcogens and halogens. They were ranked by their free energy in ωB97M-V, the main method, less 8 kJ/mol for each bound water, which is our estimate of its gain from outer waters. The lowest was given outer waters, as were any close second and any likely form with one or two more bound waters, which may last only among outer ones. The lowest of those was then taken, by that method and the potential's vibrations, or by DFT's own where those were in doubt. It's used in every method. The model with no outer waters uses the form from which that cluster was begun, which needn't be its own lowest. Except under its clusters, a species is described below as it is with no outer waters.", "outer_waters": "The learned potential searched about 250 arrangements of the outer waters on that form, and B3LYP-D4 relaxed the whole of the likeliest cluster in which the solute keeps its protons and ligands. Its vibrations are from one-sided differences of DFT's forces, less the potential's estimate of their anharmonic error. A solute X has the chemical potential of X(H₂O)₁₂, less that of (H₂O)₁₂ at a twelfth of the liquid's concentration. One minimum so stands for the liquid's many arrangements. Bound waters may come off as it relaxes, which leaves more than 12 outer ones, and those further ones are subtracted at water's own chemical potential. The solute's conformation isn't searched again among the waters, so it may keep an inner hydrogen bond that they would really open. A free ligand, or an ion with only water's ligands, usually has the mean of two or three independent searches. Any CCSD(T) value with outer waters is ωB97M-V's, plus what CCSD(T) changes in the reaction without them, in which each proton is for this counted as H₃O⁺ less H₂O. There is none if a species has another form among the waters.", "free_energies": "All methods share the terms for nuclear motion: a rigid rotor with B3LYP-D4's unscaled harmonic vibrations, from differences of its forces, with Grimme's free-rotor entropy for modes under about 100 cm⁻¹. Small imaginary wavenumbers, which waters' nearly free turns often give, count as real. The terms include the spin's multiplicity and the symmetry number, which for a complex and its clusters is that of its donors on the nearest ideal polyhedron, halved if it's chiral and its ligand isn't. A linear complex has the whole molecule's, if that is larger. Other forms, conformers and orbital degeneracy aren't counted. Solutes are at 1 mol/L, and water is the pure liquid.", "energies": "Final energies are single points by PySCF, in the def2-TZVPD basis with density fitting, in SMD's continuum of water at 25 °C, with SMD18's radii for Br and I and at least 2 Å for each metal. Elements past Kr have def2's scalar-relativistic core potentials, and there is no other relativity, no spin–orbit coupling and no counterpoise correction. The second continuum is C-PCM, with 1.2 times the van der Waals radii (1.32 Å for H, and at least 2.4 Å for metals) and no surface tensions. The values in a vacuum are on the same structures. There most ions with two or more negative charges don't bind their last electrons, which only the basis holds in. CCSD(T) is a composite estimate of its basis limit in a vacuum, with ωB97M-V's solvation energy added: Hartree–Fock in quadruple zeta, MP2's correlation extrapolated from triple and quadruple zeta (both by PySCF), and Psi4's DLPNO-CCSD(T) less its local MP2 in triple zeta, with its normal cut-offs, but for a tight one on pairs and looser ones on triples. The bases are jun-cc-pV(n+d)Z for H, B to F and Al to Cl, cc-pwCVnZ for the d block, and aug-cc-pwCVnZ less its highest diffuse shell for the heavier p block, with core potentials from Cu on. The d block's outer cores and the heavier p block's d shells are correlated, and other cores are frozen. On 14 small reactions of ours, the local approximation was 0.014 eV (0.6% of their mean size) from canonical CCSD(T) on average, and at most 0.04 eV (3%), and bound every complex a little too weakly.", "water": "With outer waters, a water molecule's chemical potential is the step from (H₂O)₁₂ to (H₂O)₁₃, by the means of about 16 searches of each. Without them, it's that of one molecule in the continuum, at 55.34 mol/L.", "properties": "Charges, spins and Wiberg's bond orders are of ωB97M-V's orbitals in SMD, in intrinsic atomic orbitals that are built on the free atoms' Hartree–Fock orbitals. The frontier levels are that calculation's too, where the lowest empty one is often a diffuse state, and the dipole is about the centre of mass.", "tests": "Of 464 species that were searched again with twice the starts, 13 came out over 14 kJ/mol lower with outer waters, which is 2.5 powers of ten in a constant, and 13 as much higher. The largest fall was 25 kJ/mol. Of 925 searches of outer waters on ions that had several, 1 ended over 25 kJ/mol above their middle one, or the lower of two. Such a stray is left out, but wouldn't be noticed in a complex with a ligand, which nearly always has only one. In 189 reactions with no outer waters, ωB97M-V/def2-QZVPPD was 2.9 kJ/mol from the main method on average (4.2% of their free energies' mean size). In 189 reactions with no outer waters, ωB97M-V by Psi4 was 0.9 kJ/mol from the main method on average (1.3% of their free energies' mean size).", "runs": "The runs below include those on rival forms, whose warnings needn't apply to the forms that are used."}, "results": [{"model": "with 12 outer waters", "equation": "[Sn(NO₃)(H₂O)₃]⁺ + NO₃⁻ ⇌ [Sn(NO₃)₂(H₂O)₂] + H₂O", "known_error": "Against 553 binding constants that were measured, or follow from measured constants, ωB97M-V's values with 12 outer waters were 2.5 powers of ten off on average (50% of their mean size), with a mean error of +1.8. The other methods' average misses were: PBE0-D3(BJ) 3.3, r²SCAN-D4 2.9, CCSD(T) 2.5 (on 131). Between like-charged cases that differ only in the ion or the ligand, the 2741 changes were off by 67% of their measured mean size, and 92% of the 1754 of a power of ten or more had the right sign. Within one oxidation state, the 2708 changes were off by 67% of their measured mean size, and 92% of the 1736 of a power of ten or more had the right sign. The check of ωB97M-V, whose marks were 2 powers of ten, 50% and 85%, was missed. For the 270 with a ligand that we class, like this one, as binding by one donor, the mean error was +0.3, with a standard deviation of 1.9. For the 47 with this case's charges, the mean error was +0.0, with a standard deviation of 2.1. For the 15 with this ion, the mean error was +0.1, with a standard deviation of 3.9. For the 27 with this ligand, the mean error was +0.6, with a standard deviation of 1.5.", "scatter": "Independent searches of one solute's outer waters scatter by about 6 kJ/mol, which here is a standard deviation of about 1.5 in the value.", "log₁₀ K of binding": {"ωB97M-V": -3.5, "PBE0-D3(BJ)": -4.1, "r²SCAN-D4": -4.2}, "agreement": "The 3 methods agree in sign, and span 0.7, or 20% of ωB97M-V's value. They share the structures and the model of the water, whose errors aren't in that spread."}, {"model": "with no outer waters", "equation": "[Sn(NO₃)(H₂O)₃]⁺ + NO₃⁻ ⇌ [Sn(NO₃)₂(H₂O)₂] + H₂O", "known_error": "Against 553 binding constants that were measured, or follow from measured constants, ωB97M-V's values with no outer waters were 9.3 powers of ten off on average (185% of their mean size), with a mean error of +9.3. The other methods' average misses were: PBE0-D3(BJ) 10.0, r²SCAN-D4 10.1, LC-ωPBE-D3(BJ) 10.4, CCSD(T) 9.1 (on 188). Between like-charged cases that differ only in the ion or the ligand, the 2741 changes were off by 121% of their measured mean size, and 93% of the 1754 of a power of ten or more had the right sign. Within one oxidation state, the 2708 changes were off by 120% of their measured mean size, and 93% of the 1736 of a power of ten or more had the right sign. The check of ωB97M-V, whose marks were 2 powers of ten, 50% and 85%, was missed. For the 270 with a ligand that we class, like this one, as binding by one donor, the mean error was +6.9, with a standard deviation of 5.1. For the 47 with this case's charges, the mean error was +7.4, with a standard deviation of 4.2. For the 15 with this ion, the mean error was +10.8, with a standard deviation of 7.8. For the 27 with this ligand, the mean error was +2.0, with a standard deviation of 1.7.", "log₁₀ K of binding": {"ωB97M-V": 1.7, "PBE0-D3(BJ)": 1.2, "r²SCAN-D4": 2.3, "LC-ωPBE-D3(BJ)": 0.9, "CCSD(T)": 2.3}, "agreement": "The 5 methods agree in sign, and span 1.4, or 82% of ωB97M-V's value. They share the structures and the model of the water, whose errors aren't in that spread.", "in_another_continuum": {"ωB97M-V in C-PCM": 5.6}}], "free_energy's_parts_kJ_per_mol": {"ωB97M-V energy in a vacuum": -494.4, "ωB97M-V SMD solvation": 474.5, "B3LYP-D4 nuclear motion, with spin and symmetry": 10.2, "total with no outer waters": -9.7, "ωB97M-V change to the model with outer waters": 29.9, "total with 12 outer waters": 20.2}, "species": [{"species": "[Sn(NO₃)(H₂O)₃]⁺", "spin": "singlet", "coordination_number": 5, "shape": "irregular, and nearest to square pyramidal", "bonds_to_the_centre": [{"donor": "O of NO₃", "B3LYP-D4_lengths_Å": [2.296, 2.892], "ωB97M-V_bond_orders": [0.36, 0.09]}, {"donor": "H₂O", "B3LYP-D4_lengths_Å": [2.323, 2.468, 2.473], "ωB97M-V_bond_orders": [0.34, 0.26, 0.26]}], "ωB97M-V_charges_e": {"Sn": 1.25, "NO₃": -0.72, "H₂O, on average": 0.16}, "most_positive_proton": {"on": "O", "ωB97M-V_charge_e": 0.441, "B3LYP-D4_bond_length_Å": 0.974}, "ωB97M-V_levels_eV": {"highest filled": -10.446, "lowest empty": 0.267}, "ωB97M-V_dipole_D": 14.08, "ωB97M-V_SMD_solvation_energy_kJ_per_mol": -371.3, "CCSD_T1_diagnostic": 0.0159, "B3LYP-D4_zero_point_energy_kJ_per_mol": 231.0, "symmetry_number": 1, "searched": {"relaxations by the learned potential": 528, "constitutions ranked by DFT": 43, "forms that DFT began to relax": 11}, "other_forms": [{"form": "[Sn(NO₃)(H₂O)₄]⁺", "spin": "singlet", "shape": "square pyramidal", "donors": {"O of NO₃": 1, "H₂O": 4}, "free_energy_above_it_with_no_outer_waters_kJ_per_mol": {"ωB97M-V": 17.5, "PBE0-D3(BJ)": 15.9, "r²SCAN-D4": 14.6, "LC-ωPBE-D3(BJ)": 22.4}}, {"form": "[Sn(NO₃)(H₂O)₂]⁺", "spin": "singlet", "shape": "pyramidal, with the ion at the apex", "donors": {"O of NO₃": 2, "H₂O": 2}, "free_energy_above_it_with_no_outer_waters_kJ_per_mol": {"ωB97M-V": 5.6, "PBE0-D3(BJ)": 5.2, "r²SCAN-D4": 7.2, "LC-ωPBE-D3(BJ)": 3.0}}], "forms_compared_with_outer_waters": {"about": "Each is from its own search, and as DFT left it. Their free energies are by ωB97M-V and the learned potential's vibrations, and are unsure by about 10 kJ/mol. ", "forms": [{"form": "[Sn(NO₃)(H₂O)₃]⁺", "spin": "singlet", "shape": "seesaw", "donors": {"O of NO₃": 1, "H₂O": 3}, "free_energy_kJ_per_mol": 0}, {"form": "[Sn(NO₃)(H₂O)₄]⁺", "spin": "singlet", "shape": "square pyramidal", "donors": {"O of NO₃": 1, "H₂O": 4}, "free_energy_kJ_per_mol": 11}]}, "its_clusters_with_outer_waters": [{"its_form_in_this_cluster": {"form": "[Sn(NO₃)(H₂O)₃]⁺", "spin": "singlet", "shape": "seesaw", "donors": {"O of NO₃": 1, "H₂O": 3}}, "hydrogen_bonds_given_to_the_outer_waters": 6, "hydrogen_bonds_taken_from_them": 3, "ωB97M-V_charge_on_them_e": 0.37, "B3LYP-D4_bonds_to_the_centre_Å": {"O of NO₃": [2.36], "H₂O": [2.259, 2.412, 2.468]}, "ωB97M-V_chemical_potential_less_that_with_no_outer_waters_kJ_per_mol": -14.4}]}, {"species": "NO₃⁻", "spin": "singlet", "ωB97M-V_most_negative_donor's_charge_e": -0.6, "ωB97M-V_levels_eV": {"highest filled": -9.76, "lowest empty": 1.329}, "ωB97M-V_dipole_D": 0.0, "ωB97M-V_SMD_solvation_energy_kJ_per_mol": -255.6, "CCSD_T1_diagnostic": 0.0188, "B3LYP-D4_zero_point_energy_kJ_per_mol": 36.6, "symmetry_number": 6, "searched": {"relaxations by the learned potential": 132, "constitutions ranked by DFT": 1, "forms that DFT began to relax": 1}, "its_clusters_with_outer_waters": [{"hydrogen_bonds_given_to_the_outer_waters": 0, "hydrogen_bonds_taken_from_them": 5, "ωB97M-V_charge_on_them_e": -0.22, "ωB97M-V_chemical_potential_less_that_with_no_outer_waters_kJ_per_mol": 8.0}, {"hydrogen_bonds_given_to_the_outer_waters": 0, "hydrogen_bonds_taken_from_them": 5, "ωB97M-V_charge_on_them_e": -0.22, "ωB97M-V_chemical_potential_less_that_with_no_outer_waters_kJ_per_mol": 6.3}, {"hydrogen_bonds_given_to_the_outer_waters": 0, "hydrogen_bonds_taken_from_them": 6, "ωB97M-V_charge_on_them_e": -0.24, "ωB97M-V_chemical_potential_less_that_with_no_outer_waters_kJ_per_mol": 8.5}]}, {"species": "[Sn(NO₃)₂(H₂O)₂]", "spin": "singlet", "coordination_number": 6, "shape": "irregular, and nearest to pentagonal pyramidal", "bonds_to_the_centre": [{"donor": "O of NO₃", "B3LYP-D4_lengths_Å": [2.309, 2.551, 2.563, 2.787], "ωB97M-V_bond_orders": [0.35, 0.21, 0.21, 0.12]}, {"donor": "H₂O", "B3LYP-D4_lengths_Å": [2.545, 2.561], "ωB97M-V_bond_orders": [0.22, 0.22]}], "ωB97M-V_charges_e": {"Sn": 1.2, "NO₃, on average": -0.72, "H₂O, on average": 0.12}, "most_positive_proton": {"on": "O", "ωB97M-V_charge_e": 0.429, "B3LYP-D4_bond_length_Å": 0.972}, "ωB97M-V_levels_eV": {"highest filled": -10.234, "lowest empty": 0.393}, "ωB97M-V_dipole_D": 12.07, "ωB97M-V_SMD_solvation_energy_kJ_per_mol": -121.6, "CCSD_T1_diagnostic": 0.0178, "B3LYP-D4_zero_point_energy_kJ_per_mol": 205.3, "symmetry_number": 1, "searched": {"relaxations by the learned potential": 264, "constitutions ranked by DFT": 23, "forms that DFT began to relax": 9}, "other_forms": [{"form": "[Sn(NO₃)₂(H₂O)₃]", "spin": "singlet", "shape": "square pyramidal", "donors": {"O of NO₃": 2, "H₂O": 3}, "free_energy_above_it_with_no_outer_waters_kJ_per_mol": {"ωB97M-V": 11.2, "PBE0-D3(BJ)": 4.4, "r²SCAN-D4": 8.8, "LC-ωPBE-D3(BJ)": 8.9}}, {"form": "[Sn(NO₃)₂(H₂O)]", "spin": "singlet", "shape": "seesaw", "donors": {"O of NO₃": 3, "H₂O": 1}, "free_energy_above_it_with_no_outer_waters_kJ_per_mol": {"ωB97M-V": -3.6, "PBE0-D3(BJ)": -5.0, "r²SCAN-D4": -1.9, "LC-ωPBE-D3(BJ)": -8.3}}], "B3LYP-D4_harmonic_wavenumbers_cm⁻¹": "33 42 57 64 70 73 82 97 106 111 120 128 145 153 166 195 285 381 391 479 491 720 728 755 762 819 824 1073 1096 1303 1313 1488 1512 1567 1571 3742 3745 3821 3824", "B3LYP-D4_atoms_Å": "Sn 0.000 0.000 0.000; O 0.063 -2.367 -0.979; N 0.238 -2.015 -2.182; O 0.366 -0.774 -2.403; O 0.280 -2.835 -3.091; O 2.267 -0.429 -0.096; N 2.826 0.196 0.885; O 2.089 0.872 1.626; O 4.034 0.101 1.044; O 0.392 -1.644 1.924; O 1.008 2.035 -1.150; H 1.681 1.798 -1.810; H 0.339 -1.206 2.790; H 0.343 2.548 -1.639; H -0.292 -2.333 1.948", "forms_compared_with_outer_waters": {"about": "Each is from its own search, and as DFT left it. Their free energies are by ωB97M-V and the learned potential's vibrations, and are unsure by about 10 kJ/mol. ", "forms": [{"form": "[Sn(NO₃)₂(H₂O)₂]", "spin": "singlet", "shape": "pentagonal pyramidal", "donors": {"O of NO₃": 4, "H₂O": 2}, "free_energy_kJ_per_mol": 0}, {"form": "[Sn(NO₃)₂(H₂O)₃]", "spin": "singlet", "shape": "square pyramidal", "donors": {"O of NO₃": 2, "H₂O": 3}, "free_energy_kJ_per_mol": 7}]}, "its_clusters_with_outer_waters": [{"hydrogen_bonds_given_to_the_outer_waters": 4, "hydrogen_bonds_taken_from_them": 5, "ωB97M-V_charge_on_them_e": 0.1, "B3LYP-D4_bonds_to_the_centre_Å": {"O of NO₃": [2.343, 2.595, 2.696, 2.76], "H₂O": [2.47, 2.485]}, "ωB97M-V_chemical_potential_less_that_with_no_outer_waters_kJ_per_mol": 14.1}], "the_first_cluster's_B3LYP-D4_atoms_Å": "Sn 0.000 0.000 0.000; O 0.041 -2.668 -0.385; N -0.053 -2.603 -1.640; O -0.131 -1.445 -2.152; O -0.071 -3.608 -2.342; O 2.208 -0.424 -0.662; N 2.936 0.394 0.001; O 2.359 1.258 0.687; O 4.159 0.299 -0.060; O 1.087 -0.982 1.989; O 0.399 1.875 -1.581; H 1.331 1.994 -1.927; H 1.205 -0.265 2.678; H -0.187 1.860 -2.377; H 0.467 -1.632 2.406; O 0.078 3.803 0.376; H 0.150 3.189 -0.392; H -0.567 4.474 0.106; O 0.493 -0.419 -4.693; H -0.032 0.395 -4.533; H 0.285 -0.970 -3.912; O -0.050 -1.168 5.362; H -0.205 -1.832 4.656; H -0.918 -1.029 5.770; O -1.066 1.800 -3.902; H -1.045 2.631 -4.403; H -2.007 1.572 -3.831; O 1.075 -4.531 1.550; H 0.684 -4.157 0.738; H 1.913 -4.019 1.647; O -0.746 2.423 2.599; H -1.500 1.880 2.323; H -0.463 2.903 1.781; O 3.204 -2.736 1.709; H 2.543 -2.013 1.831; H 3.733 -2.732 2.521; O -0.438 -2.922 3.170; H 0.058 -3.621 2.669; H -1.353 -2.974 2.852; O 2.895 2.187 -2.461; H 3.035 1.465 -3.128; H 2.995 3.014 -2.955; O 3.121 0.105 -4.178; H 2.177 -0.079 -4.426; H 3.574 0.288 -5.015; O 1.144 0.877 3.892; H 0.660 0.282 4.509; H 0.459 1.459 3.484; O 5.517 1.881 1.953; H 5.036 1.380 1.265; H 4.816 2.246 2.513"}], "run_times": ["a search by a learned potential (OrbMol-v2, with a cheap continuum), with single points by B3LYP-D4 in C-PCM water in PySCF, 3 runs (3 to 17 atoms): 18 to 160 s each on 8 vCPUs (AMD EPYC, Intel Xeon).", "relaxation of the likeliest forms by B3LYP-D4 in C-PCM water, in PySCF, 3 runs (17 to 18 atoms): 125 to 984 s each on 8 vCPUs (AMD EPYC, Intel Xeon).", "a search by a learned potential (OrbMol-v2, with a cheap continuum), with single points and forces by B3LYP-D4 in C-PCM water in PySCF, 2 runs (17 atoms): 226 to 315 s each on 8 vCPUs (AMD EPYC, Intel Xeon).", "relaxation of the likeliest forms by B3LYP-D4 in C-PCM water, in PySCF, 2 runs (3 to 4 atoms): 17 to 21 s each on 4 vCPUs (AMD EPYC).", "vibrations by B3LYP-D4 in C-PCM water, in PySCF, 3 runs (3 to 11 atoms): 5 to 263 s each on 4 vCPUs (AMD EPYC, Intel Xeon).", "def2-TZVPD single points in PySCF, in four functionals in SMD water, and in ωB97M-V also in C-PCM and a vacuum, 10 runs (3 to 18 atoms): 11 to 717 s each on 4 vCPUs (AMD EPYC, Intel Xeon).", "vibrations by B3LYP-D4 in C-PCM water, in PySCF, 5 runs (12 to 18 atoms): 109 to 326 s each on 16 vCPUs (AMD EPYC).", "a search of outer waters by a learned potential (OrbMol-v2, with a cheap continuum), 7 runs (40 to 54 atoms): 596 to 1,491 s each on 32 vCPUs (AMD EPYC, Intel Xeon).", "relaxation with outer waters by B3LYP-D4 in C-PCM water, in PySCF, 7 runs (40 to 54 atoms): 320 to 1,638 s each on 16 vCPUs (AMD EPYC, Intel Xeon).", "def2-TZVPD single points in PySCF, in three functionals in SMD water, 2 runs (50 to 53 atoms): 980 to 1,199 s each on 16 vCPUs (AMD EPYC).", "vibrations with outer waters by B3LYP-D4 in C-PCM water, in PySCF, 7 runs (40 to 51 atoms): 1,091 to 1,889 s each on 32 vCPUs (AMD EPYC, Intel Xeon).", "def2-TZVPD single points in PySCF, in three functionals in SMD water, 3 runs (40 atoms): 1,095 to 1,129 s each on 8 vCPUs (Intel Xeon).", "a search by a learned potential (OrbMol-v2, with a cheap continuum), with single points and forces by B3LYP-D4 in C-PCM water in PySCF (18 atoms): 404 s on 16 vCPUs (AMD EPYC).", "def2-TZVPD single points in PySCF, in three functionals in SMD water, 2 runs (51 to 54 atoms): 748 to 998 s each on 32 vCPUs (AMD EPYC, Intel Xeon)."]}